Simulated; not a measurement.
{"formula": "CrMn2Zn", "space_group": "P4/mmm", "property": "Bader charges", "method": {"name": "r²SCAN, with Bader's analysis of the density", "program": "our DFT code", "known_error": "In our tests on over 100 crystals, our DFT code's and VASP's mean charges of an element differed by 0.01 e in the median, and by about 0.3 e at most, in perchlorates, where our DFT code's match a calculation with all the electrons."}, "notes": ["A Bader charge is not an oxidation state: in a salt it's usually smaller, and in an alloy it also counts how the atoms share the space.", "Our own script averages the atoms' charges, and gives any maximum of the density on a bond between two like atoms of a non-metal or metalloid to those atoms.", "Electrons between the atoms, as in an electride, count as an atom's unless the density has a maximum there.", "The remaining notes are on the crystal's structure and ground state.", "r²SCAN puts the magnetic metals Cr, Fe and Co too low in energy beside many of their compounds, so one that has been made can seem unstable, most of all where that element is among its competing phases.", "r²SCAN can give a metal moments that are too large, or that the real one lacks, and can choose the wrong order.", "r²SCAN's large moments on Mn made several metals' volumes over 5% too large in our tests."], "structure": {"cell": {"a": 3.029, "c": 6.172}, "sites": [["Cr", "1a", 0, 0, 0], ["Mn", "2h", 0.5, 0.5, 0.2487], ["Zn", "1b", 0, 0, 0.5]], "relaxed_in": "r²SCAN", "starting_structure": "a calculated one from the Alexandria database"}, "values": {"mean_charges_e": {"Cr": 0.15, "Mn": 0.15, "Zn": -0.44}, "mean_basin_volumes_Å3": {"Cr": 13.8, "Mn": 13.8, "Zn": 15.2}}, "ground_state": {"method": "r²SCAN", "program": "our DFT code", "energy_above_hull_meV_per_atom": 9, "magnetic_order": "ferrimagnetic"}, "run_times": {"this_property": ["Our DFT code, r²SCAN single point with Bader charges (4 atoms, 3,584 k-points, spin-polarised): 31 s on 4 vCPUs (AMD EPYC)."]}}